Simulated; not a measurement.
{"formula": "NiAlW2O8", "space_group": "P1", "property": "magnetic ordering temperature, exchange couplings and magnons", "method": {"name": "r²SCAN linear response, with a classical Monte Carlo", "program": "The DFT code and UppASD 6.0.2"}, "notes": ["These values belong to the calculated collinear order, which may well not be the real one, and another order would have others.", "The spins are turned slightly, with all the electrons free to relax, and the energy is mapped on E = −Σ J e·e over pairs of unit vectors, so a positive J favours parallel spins.", "The response leaves out the U with which the crystal was relaxed.", "The model leaves out anisotropy, which can hold a collinear order against a small gain.", "The Curie–Weiss temperature is much rougher than an ordering temperature, and can have the wrong sign where couplings compete.", "A coupling's neighbours are the number of such pairs that an atom of its first site has, on average.", "An element's sites are numbered as they come in the structure.", "The values leave out spin–orbit coupling.", "The remaining notes are on the crystal's structure and ground state.", "The gap in r²SCAN+U may be too narrow, but a U on Mo or W can also open a gap in a crystal that is really a metal.", "The magnetic orders were compared without spin–orbit coupling, which is strong on W, and can change which is lowest.", "r²SCAN+U can choose the wrong magnetic order, or give one to a crystal that really has none."], "caution": "Some of these results are doubtful; see the notes after them.", "structure": {"cell": {"a": 4.973, "b": 5.528, "c": 9.017, "alpha": 90.27, "beta": 90.61, "gamma": 90.8}, "sites": [["Ni", "1a", 0, 0, 0], ["Ni", "1a", 0.4987, 0.2886, 0.5006], ["Al", "1a", 0.001, 0.9857, 0.5008], ["Al", "1a", 0.4979, 0.3006, 0.0016], ["W", "1a", 0.0055, 0.4792, 0.7511], ["W", "1a", 0.5061, 0.8215, 0.7479], ["W", "1a", 0.5122, 0.8234, 0.2457], ["W", "1a", 0.9971, 0.4794, 0.2527], ["O", "1a", 0.14, 0.2571, 0.3775], ["O", "1a", 0.1542, 0.7675, 0.3598], ["O", "1a", 0.1593, 0.7628, 0.8564], ["O", "1a", 0.1753, 0.2831, 0.8839], ["O", "1a", 0.3181, 0.0172, 0.6082], ["O", "1a", 0.319, 0.5319, 0.6371], ["O", "1a", 0.3287, 0.5303, 0.1355], ["O", "1a", 0.3502, 0.0456, 0.1134], ["O", "1a", 0.6383, 0.0402, 0.881], ["O", "1a", 0.6739, 0.5231, 0.8617], ["O", "1a", 0.6765, 0.0114, 0.3879], ["O", "1a", 0.6838, 0.5276, 0.3601], ["O", "1a", 0.824, 0.2871, 0.1126], ["O", "1a", 0.8262, 0.7621, 0.1309], ["O", "1a", 0.8306, 0.7609, 0.6277], ["O", "1a", 0.8577, 0.258, 0.6189]], "relaxed_in": "r²SCAN+U (U = 2.4 eV on Ni and 3 eV on W)", "starting_structure": "a calculated one from the Materials Project"}, "values": {"neel_temperature_K": null, "mean_field_temperature_K": null, "curie_weiss_temperature_K": -133, "model_keeps_the_order": false, "magnon_bandwidth_meV": null, "mean_spins_with_what_they_induce_μB": {"Ni1": 1.68, "Ni2": 1.7, "W2": 0.82, "W3": 0.65}, "chief_couplings": [{"pair": "Ni2–W2", "distance_Å": 3.42, "neighbours": 1, "spins": "opposed", "J_meV": -41.4}, {"pair": "Ni2–W2", "distance_Å": 6.17, "neighbours": 1, "spins": "parallel", "J_meV": -2.7}, {"pair": "Ni1–W3", "distance_Å": 3.44, "neighbours": 1, "spins": "opposed", "J_meV": -43.1}, {"pair": "Ni1–W3", "distance_Å": 3.51, "neighbours": 1, "spins": "opposed", "J_meV": -23.7}, {"pair": "Ni2–W3", "distance_Å": 3.44, "neighbours": 1, "spins": "parallel", "J_meV": 1.2}, {"pair": "Ni2–W3", "distance_Å": 3.75, "neighbours": 1, "spins": "opposed", "J_meV": -11.4}, {"pair": "Ni1–W2", "distance_Å": 3.46, "neighbours": 1, "spins": "opposed", "J_meV": -0.8}, {"pair": "Ni1–W2", "distance_Å": 3.56, "neighbours": 1, "spins": "opposed", "J_meV": -0.6}, {"pair": "Ni1–Ni1", "distance_Å": 4.97, "neighbours": 2, "spins": "parallel", "J_meV": 2.9}, {"pair": "Ni1–Ni2", "distance_Å": 6.5, "neighbours": 1, "spins": "parallel", "J_meV": 3.5}, {"pair": "Ni1–Ni2", "distance_Å": 6.5, "neighbours": 1, "spins": "opposed", "J_meV": -3.0}, {"pair": "Ni1–Ni2", "distance_Å": 6.5, "neighbours": 1, "spins": "parallel", "J_meV": 2.1}]}, "ground_state": {"method": "r²SCAN+U", "program": "dft", "energy_above_hull_meV_per_atom": 48, "magnetic_order": "antiferromagnetic"}, "notes_on_the_results": {"notes": ["In this calculation it is an insulator, with a gap of 0.30 eV. That is judged on a k-mesh, between whose points so narrow a gap may close.", "All of one atom's couplings add up to: Ni1 +75.7, Ni2 +59.9, W2 +41.4, W3 +82.7 meV. In such a sum each counts as positive where it favours this order. The model fades them out between 7 and 14 Å, and each sum is of the faded ones, though the chief couplings are given whole. In the model, parallel spins lie 60 meV per spin above this order, with the structure held.", "Cooled in UppASD, the model ends in a spiral or canted state, 3.7 meV per spin below this order. That gain is 10.3% of the cooled state's energy. In that state the Ni1–W2 pairs at 5.66 Å that are parallel in this order have a mean cosine of −0.96, and the Ni2–W2 pairs at 6.17 Å that are parallel in this order have a mean cosine of −0.83.", "In a classical Monte Carlo (UppASD) the cooled state orders at 95 K, against 301 K in mean field. Since that state isn't the collinear order that was calculated, neither of its temperatures is given as a value. Couplings from small turns may not hold so far from the calculated order, so they suggest only that turning some spins would lower it.", "The response is on a k-mesh of 72 points, with a smearing of 0.05 eV.", "With the same couplings, quantum spins that all had one S would have mean-field and Curie–Weiss temperatures (S + 1)/S times as large as these classical ones. But the model's moments differ in size, and if the real spins do too, no such factor holds.", "For Cr, Mn, Fe and Ni, r²SCAN's couplings are usually too strong (judging by Alaei et al., arXiv:2504.15764). Classical spins order too low, which partly hides that in the temperature.", "The remaining notes are on the crystal's structure and ground state.", "The ground state's band edges weren't searched for again with spin–orbit coupling, so its gap with that may be too wide."]}, "run_times": {"this_property": ["r²SCAN single point (48 atoms, 36 k-points, spin-polarised, light settings): 78 s on 16 vCPUs (AMD EPYC).", "r²SCAN single point with exchange couplings (48 atoms, 72 k-points, spin-polarised): 7.7 min on 16 vCPUs (Intel Xeon).", "UppASD, classical Heisenberg Monte Carlo temperature scan with the model's ground state (8 spins and 706 couplings per cell, supercells of some thousands of spins): 2.8 min on 2 vCPUs (AMD EPYC).", "Together these used 2.5 vCPU-hours."]}}